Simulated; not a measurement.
{"formula": "MgSe2", "space_group": "Pa-3", "property": "orbital make-up of the electronic states", "method": {"name": "r²SCAN, with Löwdin's projections of the states", "program": "our DFT code", "known_error": "In our tests on 61 crystals, our DFT code and VASP agreed within 0.05 eV on a centre and 1 point on a share nine times in ten, but another choice of orbitals often changes a share by 10 to 60% of itself, and typically moves a centre by 0.1 eV, or by 0.3 for an early metal's d and 0.7 for a metal's p."}, "notes": ["Our DFT code projects the states on free atoms' orbitals, made orthogonal by Löwdin's method, and our own script averages over energy, so counts and shares are approximate.", "A shell's centre is the mean energy of the middle 80% of its filled states, over all its element's atoms, and its marks are the means around their 10% and 90% points. Its count includes its share of the bonds, so a formally empty shell has one too.", "Energies are from the valence-band top, and states are counted down to −17 eV. A shell may have gaps between its marks, so its centre is a mean and needn't be a level. Weight in a distant band can pull a mark far out, and the centre too.", "The shares of the highest filled and the lowest empty state are means over any states that are degenerate with them. Those within 0.3 eV can differ, since a flatter band nearby can outweigh that state.", "The rest of the states lies in shells that aren't named, such as most elements' outer s, or in no orbital, as between the atoms. Most metals' empty p shells aren't projected on, so their neighbours' counts and shares take in part of that weight.", "These states are calculated without spin–orbit coupling, which would split Se 4p.", "The remaining notes are on the crystal's structure and ground state.", "The gap in r²SCAN is typically 20 to 30% too narrow, by our tests."], "values": {"filled_shells": {"Se 4p": {"electrons_per_atom": 4.7, "centre_eV": -2.56, "lower_mark_eV": -4.9, "upper_mark_eV": -0.7}}, "shares_within_0.3_eV_of_the_valence_band_top_percent": {"Se 4p": 98, "the rest": 2}, "shares_within_0.3_eV_of_the_conduction_band_bottom_percent": {"Se 4p": 80, "the rest": 20}, "shares_of_the_highest_filled_state_percent": {"Se 4p": 98, "the rest": 2}, "shares_of_the_lowest_empty_state_percent": {"Se 4p": 74, "the rest": 26}}, "structure": {"cell": {"a": 6.473}, "sites": [["Mg", "4a", 0, 0, 0], ["Se", "8c", 0.394, 0.394, 0.394]], "relaxed_in": "r²SCAN", "starting_structure": "a calculated one from the Materials Project"}, "ground_state": {"method": "r²SCAN", "program": "our DFT code", "energy_above_hull_meV_per_atom": 0, "magnetic_order": "none"}, "run_times": {"this_property": ["Our DFT code, r²SCAN single point with density of states (12 atoms, 4×4×4 k-mesh, 9×9×9 k-mesh for the density of states): 7 s on 16 vCPUs (AMD EPYC)."]}}